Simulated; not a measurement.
{"formula": "CaTaB4", "space_group": "P6/mmm", "property": "Bader charges", "method": {"name": "r²SCAN, with Bader's analysis of the density", "program": "our DFT code", "known_error": "In our tests on over 100 crystals, our DFT code's and VASP's mean charges of an element differed by 0.01 e in the median, and by about 0.3 e at most, in perchlorates, where our DFT code's match a calculation with all the electrons."}, "notes": ["A Bader charge is not an oxidation state: in a salt it's usually smaller, and in an alloy it also counts how the atoms share the space.", "Our own script averages the atoms' charges, and gives any maximum of the density on a bond between two like atoms of a non-metal or metalloid to those atoms.", "Electrons between the atoms, as in an electride, count as an atom's unless the density has a maximum there.", "The values leave out spin–orbit coupling."], "structure": {"cell": {"a": 3.1, "c": 7.465}, "sites": [["Ca", "1a", 0, 0, 0], ["Ta", "1b", 0, 0, 0.5], ["B", "4h", "1/3", "2/3", 0.2771]], "relaxed_in": "r²SCAN", "starting_structure": "a calculated one, made by putting other elements into a structure from the Materials Project or the Crystallography Open Database and relaxing it with the learned potential PET-OMat"}, "values": {"mean_charges_e": {"Ca": 1.21, "Ta": 1.64, "B": -0.71}, "mean_basin_volumes_Å3": {"Ca": 11.9, "Ta": 11.4, "B": 9.7}}, "ground_state": {"method": "r²SCAN", "program": "our DFT code", "energy_above_hull_meV_per_atom": 0, "magnetic_order": "none"}, "run_times": {"this_property": ["Our DFT code, r²SCAN single point with Bader charges (6 atoms, 1,792 k-points): 13 s on 4 vCPUs (AMD EPYC)."]}}